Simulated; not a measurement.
{"formula": "Mg4ZnSe5", "space_group": "R3m", "property": "quasiparticle band gap", "method": {"name": "G₀W₀ from r²SCAN, without phonons or spin–orbit coupling, but for the values that name the coupling", "program": "dft", "known_error": "In our tests on 44 semiconductors without heavy atoms, none an oxide, G₀W₀ from r²SCAN missed the measured band gap by 0.15 eV on average, and was more often too wide."}, "notes": ["For the gap with spin–orbit coupling, each band edge is moved as the coupling moves it in r²SCAN.", "Excitons absorb light below this gap: by some tens of meV in a covalent semiconductor, by up to several tenths of an eV in an oxide, and by 1 to 4 eV where molecular ions or separate groups, such as NO₂⁻ or VO₄³⁻, hold them.", "The DFT code gives the quasiparticle levels, and our own scripts extrapolate them in plane waves and k-points and interpolate them onto a denser mesh of k-points."], "values": {"band_gap_eV": 3.64, "gap_type": "direct", "valence_top_at": "Γ", "conduction_bottom_at": "Γ", "least_direct_gap_eV": 3.64, "numerical_error_eV": 0.06, "quasiparticle_weight_at_valence_top": 0.78, "quasiparticle_weight_at_conduction_bottom": 0.81, "gap_between_the_same_states_in_r²SCAN_eV": 2.58, "gap_between_the_same_states_with_bare_exchange_eV": 9.0, "band_gap_with_spin_orbit_eV": 3.52, "least_direct_gap_with_spin_orbit_eV": 3.52}, "structure": {"cell": {"a": 4.146, "c": 50.966}, "sites": [["Mg", "3a", 0, 0, 0], ["Mg", "3a", 0, 0, 0.1979], ["Mg", "3a", 0, 0, 0.4011], ["Mg", "3a", 0, 0, 0.5989], ["Zn", "3a", 0, 0, 0.7994], ["Se", "3a", 0, 0, 0.1475], ["Se", "3a", 0, 0, 0.3508], ["Se", "3a", 0, 0, 0.5486], ["Se", "3a", 0, 0, 0.7514], ["Se", "3a", 0, 0, 0.9497]], "relaxed_in": "r²SCAN+rVV10", "starting_structure": "a calculated one from the Alexandria database"}, "ground_state": {"method": "r²SCAN+rVV10", "program": "dft", "energy_above_hull_meV_per_atom": 30, "band_gap_eV": 2.54, "magnetic_order": "none"}, "notes_on_the_results": {"notes": ["G₀W₀ starts from r²SCAN without rVV10, whose gap on this structure is 2.58 eV.", "On 25 k-points, with the screening and the empty bands cut off at 100 eV, G₀W₀'s gap is an unconverged 3.60 eV. Extrapolating the mesh, from 16 and 25 points, changes that by −0.01 eV. Extrapolating the basis, by runs with harder PAW files and cutoffs of up to 260 eV on a coarser mesh, and by a remainder that is fitted to higher cutoffs in small cells, changes it by +0.05 eV. The numerical error is about ±0.06 eV, mostly from the basis."]}, "run_times": {"this_property": ["G₀W₀@r²SCAN quasiparticle energies with their ground state, 4 runs (10 atoms): from 12 s (4 k-points, 640 bands, 100 eV screening cutoff) to 37 s (4 k-points, 1,287 bands, 165 eV screening cutoff) on 4 vCPUs (AMD EPYC), summing to 95 s.", "G₀W₀@r²SCAN quasiparticle energies with their ground state, 2 runs (10 atoms): 17 s (25 k-points, 640 bands, 100 eV screening cutoff) and 37 s (4 k-points, 2,478 bands, 260 eV screening cutoff) on 16 vCPUs (AMD EPYC).", "r²SCAN+rVV10 single point with band energies (10 atoms, 49 k-points, bands at 2 k-points): 9 s on 4 vCPUs (AMD EPYC).", "r²SCAN single point, 2 runs (10 atoms): 6 s (49 k-points) and 10 s (196 k-points) on 4 vCPUs (AMD EPYC 9R45).", "r²SCAN single point with band energies, 2 runs (10 atoms, 49 k-points): 6 s (bands at 3 k-points) and 13 s (bands at 28 k-points) on 4 vCPUs.", "r²SCAN+SOC single point with band energies (10 atoms, 49 k-points, with a search for the band edges over many further k-points): 13 s on 16 vCPUs (AMD EPYC).", "Together these used 27 vCPU-minutes."]}}